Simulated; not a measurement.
{"material": "amorphous SrTiO₃ on GaN", "family": "amorphous insulators on GaN and silicon carbide", "design": {"channel": "GaN", "host": "Ti", "guest": "Sr", "share": 0.5, "nitrogen": 0}, "what": "one cell of amorphous SrTiO₃", "formula": "Sr21Ti21O63", "method": "Quenched from the melt with the learned potential PET-MAD, which also gave the vibrations, and relaxed with its cell in r²SCAN (our DFT code). The gap with vibrations is from one snapshot, so its difference from the gap at rest is noisy. A gap is at Γ. It passes over one filled level for every 20 anions, and up to as many empty ones that are spread over fewer than ten atoms. The optical permittivity is from r²SCAN in VASP.", "check_against_measurements": {"summary": "Barriers for holes were compared with 18 photoemission values from three groups, mostly of simple oxides on GaN. A change of insulator within one group's values was 0.63 eV off, against 1.03 eV for predicting no change, but among the metal oxides alone it was hardly better than predicting no change. Barriers for electrons failed the same check (1.6 eV off, no better than no change), and oxynitrides, the interface's own dipole and the other properties are unchecked.", "properties": {"barrier for holes": {"bar": "missed, with an error in a change of 0.63 eV, where 0.5 was allowed and predicting no change gives 1.03", "least_change_taken_as_resolved": "0.65 eV"}}, "failed": {"barrier for electrons": "an error in a change of 1.63 eV, against a bar of 0.50 and 1.60 for predicting no change"}}, "known_limit": "Against 12 measured cases on GaN and SiC, ten of this method's conduction edges were within about 0.8 eV, as often high as low. MgO's was about 3 eV too low, and that of an oxide of Al and Ti 1.5 eV too high. So a change in the barrier for electrons between insulators was no better than predicting none.", "caveats": ["By our own rule, a cell is partly crystallised if its cations' strongest Bragg peak is over half a perfect crystal's. Glassy ones have 0.15 to 0.4 of it, and some lie between.", "The hybrid's gaps of these glasses can miss those of real films by about 2 eV either way. Silica's is 9.9 eV against a measured 8.9 (Afanas'ev and Stesmans, 2000), and MgO's barriers on GaN are 2.3 eV for holes and 0.1 for electrons, against a measured 1.2 and 2.8 (Supardan and colleagues, 2019)."], "quench_ps": 13.8, "partly_crystallised": false, "density_g_cm3": 4.022, "optical_permittivity_zz": 3.637, "gap_ev": {"r2scan": 3.985, "hse06": 5.167, "dielectric_dependent_pbe0": 6.186, "dielectric_dependent_pbe0_with_vibrations": 5.863}, "cations": {"Sr": {"anions_around": 6.571, "median_bond_angstrom": 2.559}, "Ti": {"anions_around": 5.095, "median_bond_angstrom": 1.911}}, "largest_force_left_ev_angstrom": 0.061, "structure_from_learned_potential": {"lattice_angstrom": [[11.715, 0.0, 0.0], [0.0, 11.715, 0.0], [0.0, 0.0, 11.715]], "sites_fractional": [["O", 0.791, 0.731, 0.8455], ["Ti", 0.6283, 0.3034, 0.7076], ["O", 0.5273, 0.3544, 0.604], ["O", 0.9811, 0.3334, 0.0828], ["O", 0.3766, 0.0618, 0.5465], ["O", 0.8895, 0.9744, 0.8708], ["Sr", 0.6874, 0.5648, 0.2428], ["Sr", 0.2026, 0.5673, 0.176], ["Ti", 0.6053, 0.8156, 0.0616], ["Sr", 0.1405, 0.9463, 0.8505], ["Sr", 0.4376, 0.459, 0.9228], ["Sr", 0.7239, 0.5221, 0.9154], ["Sr", 0.4163, 0.6884, 0.638], ["O", 0.0093, 0.8069, 0.7634], ["O", 0.2409, 0.9642, 0.0409], ["O", 0.1459, 0.1189, 0.4465], ["Sr", 0.7845, 0.2339, 0.4022], ["O", 0.4139, 0.2422, 0.9869], ["O", 0.2039, 0.1659, 0.8966], ["Ti", 0.3069, 0.1302, 0.0], ["O", 0.6192, 0.3724, 0.3469], ["O", 0.4889, 0.4246, 0.1365], ["Ti", 0.3333, 0.3341, 0.1456], ["Sr", 0.0885, 0.2465, 0.2618], ["O", 0.2671, 0.3949, 0.2682], ["O", 0.4378, 0.8043, 0.0206], ["O", 0.1587, 0.8881, 0.5321], ["O", 0.6104, 0.8651, 0.9094], ["O", 0.8318, 0.882, 0.2939], ["Ti", 0.5638, 0.3146, 0.2169], ["Ti", 0.0609, 0.2104, 0.5683], ["Sr", 0.4047, 0.4154, 0.427], ["O", 0.6416, 0.057, 0.3474], ["Ti", 0.6802, 0.9202, 0.2919], ["O", 0.2216, 0.3154, 0.5772], ["O", 0.8887, 0.6357, 0.2107], ["O", 0.0535, 0.0389, 0.2178], ["O", 0.4363, 0.2456, 0.2658], ["Sr", 0.9097, 0.7251, 0.0244], ["O", 0.6488, 0.8574, 0.4471], ["Ti", 0.3633, 0.907, 0.1177], ["O", 0.445, 0.0306, 0.1214], ["Ti", 0.9276, 0.4153, 0.6924], ["Ti", 0.4729, 0.7235, 0.3548], ["O", 0.0239, 0.628, 0.4076], ["Ti", 0.7547, 0.7767, 0.5251], ["O", 0.3025, 0.4173, 0.7756], ["Sr", 0.2125, 0.7466, 0.3996], ["O", 0.8688, 0.1918, 0.2197], ["O", 0.4047, 0.8041, 0.4636], ["Sr", 0.5735, 0.9944, 0.5917], ["O", 0.158, 0.0944, 0.6686], ["O", 0.5184, 0.8478, 0.7201], ["Ti", 0.9169, 0.7245, 0.3365], ["O", 0.0539, 0.8101, 0.2758], ["O", 0.7746, 0.6698, 0.4047], ["O", 0.3555, 0.6621, 0.2789], ["O", 0.0305, 0.5585, 0.0412], ["O", 0.2597, 0.5726, 0.5635], ["O", 0.5304, 0.5978, 0.4244], ["Sr", 0.8809, 0.0172, 0.0878], ["O", 0.7752, 0.3362, 0.6501], ["O", 0.0797, 0.491, 0.7129], ["O", 0.7916, 0.4401, 0.103], ["O", 0.6284, 0.1489, 0.7298], ["O", 0.7599, 0.8879, 0.667], ["Sr", 0.1047, 0.3747, 0.9129], ["Ti", 0.4339, 0.8756, 0.8594], ["Sr", 0.0476, 0.6795, 0.6147], ["Ti", 0.6415, 0.7537, 0.7764], ["O", 0.2757, 0.8975, 0.2486], ["O", 0.3099, 0.8105, 0.8063], ["Sr", 0.8489, 0.1457, 0.7586], ["Ti", 0.9487, 0.4783, 0.1414], ["O", 0.2688, 0.4326, 0.0408], ["Sr", 0.6922, 0.4997, 0.5212], ["O", 0.5587, 0.6373, 0.8241], ["Sr", 0.3378, 0.2077, 0.7261], ["O", 0.6906, 0.9355, 0.12], ["O", 0.6832, 0.6875, 0.065], ["O", 0.9089, 0.8038, 0.5036], ["Sr", 0.9852, 0.9757, 0.4165], ["Ti", 0.8216, 0.2732, 0.0957], ["O", 0.9305, 0.1289, 0.5487], ["Sr", 0.4186, 0.058, 0.3326], ["O", 0.6776, 0.6825, 0.6302], ["O", 0.0079, 0.2755, 0.7089], ["O", 0.6066, 0.3656, 0.846], ["O", 0.0368, 0.8766, 0.0466], ["O", 0.8902, 0.45, 0.8307], ["O", 0.8299, 0.4382, 0.3622], ["Ti", 0.9635, 0.4712, 0.417], ["O", 0.5525, 0.8162, 0.2381], ["O", 0.0399, 0.4575, 0.2677], ["O", 0.6621, 0.2373, 0.1264], ["Ti", 0.8678, 0.8557, 0.7803], ["Ti", 0.2236, 0.026, 0.5473], ["Sr", 0.5924, 0.1251, 0.963], ["O", 0.4034, 0.0264, 0.8762], ["O", 0.0116, 0.3273, 0.4658], ["O", 0.9059, 0.5179, 0.5701], ["Ti", 0.217, 0.4497, 0.6523], ["O", 0.2457, 0.1994, 0.131], ["O", 0.8173, 0.1856, 0.9707], ["Ti", 0.1202, 0.9157, 0.1707]]}, "structure_after_r2scan": {"lattice_angstrom": [[11.913, -0.136, -0.011], [-0.136, 11.723, 0.253], [-0.011, 0.253, 11.398]], "sites_fractional": [["O", 0.7745, 0.7249, 0.8337], ["Ti", 0.6321, 0.2954, 0.7029], ["O", 0.5369, 0.359, 0.5997], ["O", 0.9904, 0.3412, 0.0877], ["O", 0.3589, 0.0453, 0.5627], ["O", 0.8594, 0.963, 0.8754], ["Sr", 0.6991, 0.5712, 0.2319], ["Sr", 0.2235, 0.571, 0.1558], ["Ti", 0.6069, 0.8313, 0.0567], ["Sr", 0.1366, 0.9384, 0.8667], ["Sr", 0.4424, 0.4435, 0.9082], ["Sr", 0.726, 0.5148, 0.9058], ["Sr", 0.354, 0.7188, 0.6547], ["O", 0.9901, 0.805, 0.7777], ["O", 0.2486, 0.9398, 0.0547], ["O", 0.1444, 0.093, 0.4539], ["Sr", 0.7845, 0.2363, 0.4094], ["O", 0.4176, 0.2358, 0.0031], ["O", 0.2109, 0.1478, 0.9187], ["Ti", 0.3177, 0.116, 0.0244], ["O", 0.6313, 0.381, 0.3442], ["O", 0.4969, 0.428, 0.1279], ["Ti", 0.3435, 0.3333, 0.1489], ["Sr", 0.0865, 0.2533, 0.2602], ["O", 0.2814, 0.4038, 0.2677], ["O", 0.4429, 0.8162, 0.0227], ["O", 0.1802, 0.8452, 0.5709], ["O", 0.6082, 0.8642, 0.8947], ["O", 0.8142, 0.9031, 0.2867], ["Ti", 0.5726, 0.3208, 0.2163], ["Ti", 0.064, 0.1979, 0.5778], ["Sr", 0.4199, 0.4245, 0.4273], ["O", 0.651, 0.0685, 0.3665], ["Ti", 0.6698, 0.9437, 0.2847], ["O", 0.2172, 0.2932, 0.5756], ["O", 0.9031, 0.6411, 0.2056], ["O", 0.0567, 0.0499, 0.2085], ["O", 0.4466, 0.2541, 0.2755], ["Sr", 0.9146, 0.7277, 0.0052], ["O", 0.6298, 0.8453, 0.4285], ["Ti", 0.3669, 0.8851, 0.1536], ["O", 0.4275, 0.0257, 0.1481], ["Ti", 0.9316, 0.4063, 0.6881], ["Ti", 0.4833, 0.7387, 0.3504], ["O", 0.0285, 0.6285, 0.4148], ["Ti", 0.7478, 0.7812, 0.5109], ["O", 0.296, 0.395, 0.7737], ["Sr", 0.2138, 0.7425, 0.3946], ["O", 0.8745, 0.1931, 0.2265], ["O", 0.4044, 0.7931, 0.4654], ["Sr", 0.5661, 0.9912, 0.5731], ["O", 0.1481, 0.0746, 0.6837], ["O", 0.5048, 0.8396, 0.714], ["Ti", 0.927, 0.7221, 0.3409], ["O", 0.0459, 0.8247, 0.2892], ["O", 0.7776, 0.6714, 0.3985], ["O", 0.3595, 0.718, 0.2434], ["O", 0.0445, 0.5668, 0.0345], ["O", 0.2826, 0.5482, 0.5503], ["O", 0.5365, 0.5999, 0.3836], ["Sr", 0.8781, 0.0168, 0.0891], ["O", 0.7792, 0.3283, 0.6473], ["O", 0.0866, 0.4817, 0.6975], ["O", 0.807, 0.4496, 0.0936], ["O", 0.6263, 0.1412, 0.7203], ["O", 0.7561, 0.8958, 0.6443], ["Sr", 0.1114, 0.3656, 0.911], ["Ti", 0.4357, 0.8845, 0.8658], ["Sr", 0.0283, 0.6797, 0.6262], ["Ti", 0.6237, 0.7447, 0.7676], ["O", 0.2577, 0.913, 0.2731], ["O", 0.3033, 0.8266, 0.8218], ["Sr", 0.8425, 0.1373, 0.7565], ["Ti", 0.9609, 0.4898, 0.1409], ["O", 0.2761, 0.4256, 0.0339], ["Sr", 0.6972, 0.5037, 0.5153], ["O", 0.5515, 0.6231, 0.8247], ["Sr", 0.3303, 0.1864, 0.7377], ["O", 0.6759, 0.9671, 0.1067], ["O", 0.6933, 0.7114, 0.0688], ["O", 0.9069, 0.8047, 0.497], ["Sr", 0.9645, 0.9867, 0.4032], ["Ti", 0.8328, 0.2797, 0.0974], ["O", 0.9319, 0.1226, 0.554], ["Sr", 0.3457, 0.0899, 0.3362], ["O", 0.6776, 0.6832, 0.6202], ["O", 0.0096, 0.2643, 0.7167], ["O", 0.6133, 0.3478, 0.8481], ["O", 0.032, 0.8814, 0.0496], ["O", 0.8958, 0.4557, 0.8226], ["O", 0.8451, 0.4379, 0.3498], ["Ti", 0.9731, 0.4664, 0.4154], ["O", 0.5442, 0.8399, 0.2257], ["O", 0.0573, 0.4687, 0.2683], ["O", 0.6732, 0.2495, 0.1273], ["Ti", 0.8492, 0.8552, 0.7722], ["Ti", 0.2131, 0.9989, 0.5669], ["Sr", 0.5996, 0.135, 0.9669], ["O", 0.4163, 0.035, 0.8853], ["O", 0.0148, 0.3207, 0.4685], ["O", 0.9049, 0.5115, 0.5656], ["Ti", 0.2201, 0.4322, 0.6414], ["O", 0.2574, 0.1927, 0.1564], ["O", 0.8286, 0.1934, 0.9713], ["Ti", 0.1204, 0.9244, 0.1728]]}, "run_times": ["r²SCAN and HSE06 on the channel's crystal in our DFT code (4 atoms): 11 s on 16 vCPUs (Intel Xeon).", "melt, quench and vibrations of the glass with PET-MAD, 6 runs (105 atoms): 3,037 to 3,179 s each on 4 vCPUs (AMD EPYC).", "r²SCAN relaxation of the glass in our DFT code, 6 runs (105 atoms): 158 to 1,038 s each on 16 vCPUs (AMD EPYC, Intel Xeon).", "levels of the glass in our DFT code, once with HSE06 and twice with dielectric-dependent PBE0, 6 runs (105 atoms): 430 to 1,844 s each on 16 vCPUs (AMD EPYC, Intel Xeon).", "melt and quench of the insulator on the channel with PET-MAD, 10 runs (287 atoms): 1,172 to 1,411 s each on 16 vCPUs (AMD EPYC).", "r²SCAN relaxation of the stack in our DFT code, 10 runs (377 atoms): 558 to 1,565 s each on 16 vCPUs (Intel Xeon)."]}